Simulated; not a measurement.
{"material": "amorphous SiO₂/largely crystalline HfO₂ with an oxide layer of Lu", "family": "dipole layers between amorphous silica and largely crystalline hafnia", "design": {"dopant": "Lu", "codopant": null, "share": 50}, "added_cations_1e14_per_cm2": {"Lu": 7.26}, "method": "Learned potentials made this structure. NEP89 quenched the two films, and PET-MAD relaxed them, and then, with every mass set to 25 u, melted the middle of the stack at 5000 K, held it at 3200 K for 4.5 ps, cooled it to 1400 K in 9 ps and then to 100 K, and relaxed it. r²SCAN at 500 eV (PAW, Γ point, dipole correction) then relaxed it for up to 12 steps, towards 0.12 eV/Å. Atoms tagged 0 stayed where the potentials put them, and those tagged 2 moved as one body. The undoped stacks' and crystalline oxides' values were calculated beforehand in the DFT code, with the same PAW files. A threshold shift is the vacuum step of a blank, which is the same stack with a layer of HfO₂, less this stack's.", "check_against_measurements": "This method missed its check: for six elements, differences between mean shifts were 0.32 V off, where 0.25 was allowed and predicting no change gives 0.44. That supports a large change's direction, and not its size. The other quantities are unchecked. No measured shift was compared for Lu.", "limits": "There is no silicon channel, gate metal or fixed charge, and the layer was put at the interface by hand. The potentials have no explicit long-range electrostatics. PET-MAD's energies favour large dipoles more than r²SCAN's do, so it probably exaggerates differences between layers. The slab's free faces can set its gap. The melt's height is fixed by an assumed volume for each oxide, which the added thickness mostly repeats.", "note": "This is one small glass. Its step scatters from glass to glass by 0.6 to 1.2 V, depending on the layer, so only the mean of many is a prediction. A state's shares are as the DFT code divides it among the atoms, and another division would give other shares.", "zero_of_the_shifts": "The blank only adds HfO₂ to HfO₂, which should shift nothing, yet its vacuum step lies 0.26 ± 0.05 V from that of the stack with no layer, for an unknown cause. So the zero of these shifts is unsure by about that much, and those from the blank were mostly more negative than the measured ones. This layer's mean shift is negative from the blank and positive from the stack with no layer, so the calculation doesn't show which way it moves a threshold.", "threshold_shift_of_all_cells_V": {"mean": -0.252, "standard_error": 0.076, "cells": 128, "mean_from_the_stack_with_no_layer": 0.013}, "r2SCAN": {"vacuum_step_hafnia_less_silica_eV": -0.794, "slab_gap_eV": 3.885, "highest_filled_state_shares": {"Si": 0.01, "O": 0.86, "Hf": 0.01, "Lu": 0.12}, "lowest_empty_state_shares": {"Si": 0.0, "O": 0.4, "Hf": 0.6, "Lu": 0.0}, "threshold_shift_V": -1.228, "largest_force_left_eV_per_angstrom": 0.177, "dopants": {"Lu": {"effective_coordination_number": 5.0, "oxygen_bond_angstrom": 2.183, "share_of_its_oxygens_on_Si": 0.58, "share_of_its_oxygens_on_Hf": 0.48}}, "Si_O_Si_bridges": 40, "oxygens_on_one_Si": 16, "O_O_bonds": 0}, "structure_from_the_learned_potentials": {"cell_angstrom": [10.5, 10.5, 29.0], "elements": "Si O O Si O O Si O O O O O O O O O O O Si Si O Si O O O O Si Si O O Si O O Si Si O Si O Si Si O O O O Si Si O O O O O O O Si Si O O O Si Si Si O O Si O O O Si O O O Si O Hf Hf O Hf O O O Hf O O Hf O O O O O O Hf Hf Hf O O O O Hf O Hf Hf O O Hf Hf O O Hf O Hf Hf O Hf O Hf O Hf O O O O O Hf O O Hf O O O Hf O O O O O O O O O O O Hf O Hf Lu Lu O O O O Lu Lu Lu O Lu Lu O O Lu O O O O O", "tags": "11011001011100100110111101100100010001010000011110010010001101101000101011122212211221222112121122221112122112222112111122112212112121122122111211111111111111111111", "positions_angstrom": [[2.633, 4.239, 14.942], [3.378, 6.706, 9.894], [6.627, 9.704, 5.449], [9.559, 1.649, 12.093], [5.594, 6.529, 15.473], [6.718, 4.893, 7.643], [4.509, 2.993, 8.356], [5.892, 2.849, 9.123], [7.6, 8.615, 7.741], [6.616, 3.972, 14.422], [6.604, 6.362, 12.577], [6.903, 9.962, 10.075], [5.556, 5.339, 5.306], [1.045, 4.351, 5.967], [3.991, 9.492, 9.771], [8.348, 3.036, 8.306], [1.243, 9.675, 5.58], [7.282, 4.495, 10.351], [10.315, 5.848, 10.9], [0.204, 8.68, 6.356], [10.358, 6.857, 9.629], [7.14, 10.089, 11.702], [4.293, 9.041, 14.318], [10.146, 4.39, 10.241], [4.457, 6.346, 7.425], [8.153, 0.808, 11.982], [3.12, 8.314, 10.469], [7.862, 9.688, 6.526], [9.864, 2.401, 6.269], [3.054, 0.172, 12.536], [4.021, 10.445, 8.466], [7.293, 3.114, 5.858], [2.915, 6.08, 5.333], [0.59, 3.092, 9.952], [3.371, 5.82, 8.488], [4.822, 3.277, 6.777], [7.117, 3.914, 8.887], [9.292, 9.17, 9.892], [1.555, 5.878, 6.222], [7.63, 7.201, 11.695], [3.652, 4.265, 8.906], [3.831, 10.454, 5.345], [1.917, 5.953, 7.803], [3.85, 1.557, 8.555], [6.113, 4.17, 6.304], [4.222, 9.643, 12.814], [7.34, 7.393, 10.086], [1.154, 5.941, 11.786], [7.813, 8.712, 12.27], [1.891, 1.73, 6.198], [5.171, 9.845, 7.484], [5.679, 10.247, 12.37], [8.015, 0.734, 7.014], [0.844, 2.901, 6.703], [0.405, 9.478, 16.067], [9.223, 9.119, 5.848], [2.683, 10.059, 7.63], [0.941, 3.118, 8.316], [0.169, 8.426, 9.47], [7.774, 8.786, 9.361], [2.395, 0.167, 6.143], [1.947, 3.248, 10.808], [1.78, 10.326, 15.889], [8.362, 2.306, 6.835], [1.554, 8.686, 10.295], [4.749, 7.971, 5.426], [0.517, 7.113, 5.965], [4.431, 6.442, 5.811], [8.998, 6.229, 11.832], [0.293, 8.938, 7.964], [9.08, 3.076, 12.752], [5.069, 9.499, 5.885], [8.467, 7.168, 16.319], [3.716, 3.631, 18.161], [6.241, 2.197, 19.602], [3.664, 9.123, 21.875], [4.781, 7.375, 22.164], [6.146, 0.372, 23.636], [6.318, 0.432, 16.203], [3.662, 5.628, 21.875], [4.779, 0.374, 22.161], [10.12, 3.844, 20.008], [3.43, 4.687, 13.562], [7.445, 9.117, 23.264], [3.664, 2.126, 21.873], [7.409, 7.132, 19.39], [8.914, 5.621, 21.875], [6.19, 2.118, 21.677], [8.589, 0.368, 23.686], [7.251, 4.958, 17.531], [6.168, 5.51, 19.443], [2.196, 9.122, 23.268], [0.734, 5.625, 19.576], [3.34, 3.876, 23.688], [3.962, 1.282, 15.095], [4.876, 3.793, 20.024], [8.589, 3.866, 23.685], [4.779, 3.877, 22.161], [8.594, 7.37, 23.692], [7.441, 2.117, 23.262], [8.056, 0.588, 17.028], [5.438, 2.584, 17.792], [3.701, 3.788, 16.1], [2.193, 2.124, 23.263], [1.129, 9.085, 19.492], [0.897, 3.874, 23.637], [8.916, 9.117, 21.875], [8.911, 7.621, 18.185], [10.137, 7.487, 19.977], [10.033, 7.369, 22.167], [10.029, 3.869, 22.162], [0.944, 9.113, 21.684], [7.444, 5.618, 23.264], [2.826, 9.437, 18.688], [6.297, 9.017, 19.52], [3.345, 7.376, 23.694], [1.018, 2.241, 19.348], [5.002, 7.405, 20.063], [0.25, 0.383, 19.889], [5.478, 0.347, 19.992], [6.192, 9.116, 21.68], [6.152, 7.37, 23.638], [7.232, 5.573, 15.633], [2.066, 4.24, 19.186], [6.147, 3.872, 23.636], [2.193, 5.625, 23.267], [2.763, 1.905, 18.542], [0.94, 2.118, 21.68], [10.482, 2.646, 17.72], [8.76, 3.608, 18.22], [6.191, 5.62, 21.679], [1.994, 5.649, 15.418], [0.942, 5.618, 21.682], [10.023, 5.694, 17.925], [0.359, 8.271, 15.025], [3.34, 0.376, 23.686], [8.913, 2.117, 21.872], [9.638, 0.017, 15.972], [0.902, 7.369, 23.643], [0.898, 0.374, 23.637], [7.435, 3.938, 19.795], [3.732, 7.551, 18.302], [2.079, 7.09, 19.375], [10.03, 0.368, 22.162], [2.069, 1.04, 14.13], [4.069, 10.001, 16.321], [4.538, 5.614, 18.205], [8.229, 2.552, 16.339], [10.25, 1.83, 10.61], [0.187, 8.763, 17.622], [9.771, 2.872, 14.815], [5.61, 2.44, 15.63], [7.469, 4.421, 12.432], [3.748, 8.216, 11.967], [0.006, 6.365, 15.715], [2.861, 4.884, 11.551], [5.27, 8.864, 17.88], [0.016, 1.159, 13.305], [3.805, 6.978, 14.693], [3.216, 7.885, 16.444], [1.474, 3.12, 14.688], [8.004, 1.703, 18.767], [9.202, 4.948, 14.882], [7.99, 9.465, 18.401]]}, "structure_after_r2SCAN": {"cell_angstrom": [10.5, 10.5, 29.0], "elements": "Si O O Si O O Si O O O O O O O O O O O Si Si O Si O O O O Si Si O O Si O O Si Si O Si O Si Si O O O O Si Si O O O O O O O Si Si O O O Si Si Si O O Si O O O Si O O O Si O Hf Hf O Hf O O O Hf O O Hf O O O O O O Hf Hf Hf O O O O Hf O Hf Hf O O Hf Hf O O Hf O Hf Hf O Hf O Hf O Hf O O O O O Hf O O Hf O O O Hf O O O O O O O O O O O Hf O Hf Lu Lu O O O O Lu Lu Lu O Lu Lu O O Lu O O O O O", "tags": "11011001011100100110111101100100010001010000011110010010001101101000101011122212211221222112121122221112122112222112111122112212112121122122111211111111111111111111", "positions_angstrom": [[2.275, 4.421, 14.565], [3.381, 6.717, 9.861], [6.627, 9.704, 5.449], [9.414, 1.631, 11.876], [4.957, 6.751, 15.054], [6.718, 4.893, 7.643], [4.509, 2.993, 8.356], [5.882, 2.868, 9.138], [7.6, 8.615, 7.741], [6.169, 4.206, 13.948], [6.883, 6.563, 12.821], [6.83, 9.967, 9.983], [5.556, 5.339, 5.306], [1.045, 4.351, 5.967], [3.984, 9.43, 9.72], [8.348, 3.036, 8.306], [1.243, 9.675, 5.58], [7.301, 4.562, 10.32], [10.351, 5.893, 10.776], [0.204, 8.68, 6.356], [10.312, 6.854, 9.475], [7.046, 10.17, 11.6], [3.876, 9.345, 14.14], [10.126, 4.411, 10.198], [4.457, 6.346, 7.425], [7.906, 1.003, 11.79], [3.066, 8.305, 10.428], [7.862, 9.688, 6.526], [9.864, 2.401, 6.269], [3.023, 0.286, 12.012], [4.021, 10.445, 8.466], [7.293, 3.114, 5.858], [2.915, 6.08, 5.333], [0.506, 3.066, 9.911], [3.371, 5.82, 8.488], [4.822, 3.277, 6.777], [7.117, 3.914, 8.887], [9.26, 9.174, 9.881], [1.555, 5.878, 6.222], [7.773, 7.365, 11.762], [3.652, 4.265, 8.906], [3.831, 10.454, 5.345], [1.917, 5.953, 7.803], [3.85, 1.557, 8.555], [6.113, 4.17, 6.304], [4.085, 9.78, 12.615], [7.316, 7.433, 10.178], [1.237, 6.003, 11.565], [7.879, 8.91, 12.227], [1.891, 1.73, 6.198], [5.171, 9.845, 7.484], [5.604, 10.236, 12.291], [8.015, 0.734, 7.014], [0.844, 2.901, 6.703], [-0.024, 9.749, 15.475], [9.223, 9.119, 5.848], [2.683, 10.059, 7.63], [0.941, 3.118, 8.316], [0.126, 8.428, 9.449], [7.739, 8.78, 9.357], [2.395, 0.167, 6.143], [1.828, 3.121, 10.836], [1.347, 10.618, 15.343], [8.362, 2.306, 6.835], [1.504, 8.669, 10.276], [4.749, 7.971, 5.426], [0.517, 7.113, 5.965], [4.431, 6.442, 5.811], [9.137, 6.397, 11.779], [0.293, 8.938, 7.964], [9.112, 3.061, 12.58], [5.069, 9.499, 5.885], [8.004, 7.422, 15.724], [3.278, 3.82, 17.731], [5.889, 2.416, 19.065], [3.217, 9.364, 21.294], [4.335, 7.615, 21.583], [5.7, 0.612, 23.056], [5.908, 0.636, 15.8], [3.216, 5.869, 21.295], [4.332, 0.614, 21.58], [9.646, 4.089, 19.398], [3.218, 4.902, 13.313], [6.998, 9.358, 22.684], [3.217, 2.366, 21.293], [6.961, 7.368, 18.801], [8.468, 5.861, 21.295], [5.744, 2.358, 21.097], [8.142, 0.608, 23.106], [6.759, 5.25, 16.919], [5.719, 5.762, 18.853], [1.75, 9.362, 22.688], [0.273, 5.865, 19.005], [2.893, 4.116, 23.107], [3.64, 1.539, 14.665], [4.468, 4.014, 19.486], [8.142, 4.107, 23.105], [4.332, 4.117, 21.581], [8.147, 7.61, 23.112], [6.995, 2.358, 22.682], [7.638, 0.793, 16.559], [4.992, 2.756, 17.334], [3.309, 4.0, 15.731], [1.747, 2.365, 22.683], [0.673, 9.331, 18.912], [0.451, 4.115, 23.057], [8.469, 9.358, 21.294], [8.458, 7.86, 17.605], [9.663, 7.719, 19.391], [9.586, 7.61, 21.586], [9.582, 4.11, 21.582], [0.498, 9.353, 21.104], [6.997, 5.859, 22.684], [2.389, 9.708, 18.177], [5.832, 9.236, 18.948], [2.899, 7.617, 23.114], [0.506, 2.496, 18.726], [4.56, 7.637, 19.506], [-0.211, 0.639, 19.284], [5.055, 0.582, 19.405], [5.746, 9.356, 21.1], [5.705, 7.61, 23.057], [6.662, 5.962, 14.979], [1.599, 4.449, 18.68], [5.701, 4.113, 23.055], [1.747, 5.865, 22.687], [2.239, 2.1, 17.939], [0.494, 2.358, 21.099], [10.052, 2.976, 17.009], [8.259, 3.943, 17.583], [5.745, 5.86, 21.099], [1.505, 5.789, 14.97], [0.495, 5.859, 21.101], [9.568, 5.94, 17.335], [-0.08, 8.505, 14.474], [2.893, 0.616, 23.106], [8.467, 2.357, 21.291], [9.254, 0.382, 15.429], [0.456, 7.609, 23.062], [0.451, 0.614, 23.056], [7.006, 4.214, 19.189], [3.257, 7.737, 17.76], [1.608, 7.341, 18.849], [9.583, 0.609, 21.582], [1.912, 1.228, 13.525], [3.512, 10.359, 16.066], [4.043, 5.829, 17.702], [7.708, 2.754, 15.85], [10.08, 1.803, 10.381], [-0.286, 9.056, 17.039], [9.633, 2.784, 14.723], [5.287, 2.678, 15.215], [7.631, 4.508, 12.428], [3.656, 8.228, 11.94], [-0.496, 6.538, 15.134], [2.865, 4.804, 11.322], [4.799, 9.039, 17.324], [-0.144, 0.968, 12.974], [3.177, 7.265, 14.258], [2.549, 8.136, 16.01], [1.228, 3.243, 14.196], [7.656, 1.962, 18.257], [8.811, 4.944, 14.448], [7.548, 9.693, 17.887]]}, "run_times": ["melt and quench of 2 cells with the learned potential PET-MAD, 64 runs (164 atoms): 2,737 to 4,659 s each on 4 vCPUs (AMD EPYC, Intel Xeon).", "r²SCAN relaxation, 128 runs (164 atoms): 130 to 1,307 s each on 16 vCPUs (AMD EPYC, Intel Xeon).", "HSE06 single point, 4 runs (164 atoms): 473 to 563 s each on 16 vCPUs (AMD EPYC)."]}